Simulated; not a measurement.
{"formula": "CaPb2SnCl8", "space_group": "P2/m", "property": "spin–orbit splittings at the band edges", "method": {"name": "r²SCAN with spin–orbit coupling", "program": "dft", "known_error": "In our tests on 11 semiconductors with no atom heavier than tellurium, r²SCAN's split-off energies were typically 5% under the measured ones (in Carrier and Wei, arXiv:cond-mat/0403409), while its gaps are usually too narrow, and its spin splittings have had only one test against measurement (Sakano et al., arXiv:1205.3005)."}, "notes": ["The bands, and so the gap, were made self-consistent with spin–orbit coupling, with no atom moved.", "The crystal has an inversion, which with time reversal keeps every level twofold, so no band's spins are split.", "Coordinates of k are in the reciprocal axes of the conventional cell.", "The remaining notes are on the crystal's structure and ground state.", "Without spin–orbit coupling, the gap in r²SCAN+rVV10 of a halide of Tl or Pb is typically about 10% too narrow.", "With spin–orbit coupling a gap in r²SCAN+rVV10 is usually too narrow, so it needn't be nearer the real one than the gap without."], "structure": {"cell": {"a": 6.422, "b": 8.576, "c": 6.568, "beta": 90.06}, "sites": [["Ca", "1a", 0, 0, 0], ["Pb", "2l", 0.5, 0.2466, 0.5], ["Sn", "1b", 0, 0.5, 0], ["Cl", "2m", 0.2405, 0, 0.6568], ["Cl", "2n", 0.2469, 0.5, 0.6468], ["Cl", "4o", 0.2397, 0.2421, 0.1411]], "relaxed_in": "r²SCAN+rVV10", "starting_structure": "a calculated one from the Alexandria database"}, "values": {"r²SCAN_gap_without_the_coupling_eV": 3.23, "r²SCAN_gap_with_the_coupling_eV": 2.67, "valence_top_at": "zone-boundary point k = (0, 0.5, 0)", "conduction_bottom_at": "near k = (0.22, 0, 0.01)", "valence_spin_splitting_meV": 0, "valence_spin_splitting_coefficient_α_eV_Å": 0, "conduction_spin_splitting_meV": 0, "conduction_spin_splitting_coefficient_α_eV_Å": 0}, "ground_state": {"method": "r²SCAN+rVV10", "program": "dft", "energy_above_hull_meV_per_atom": 61, "magnetic_order": "none"}, "notes_on_the_results": {"notes": ["Without the coupling, neither edge is a threefold level that lies clear of the other bands, so no split-off energy is given."]}, "run_times": {"this_property": ["r²SCAN single point, 2 runs (12 atoms): 10 s (36 k-points) and 22 s (96 k-points) on 4 vCPUs (Intel Xeon).", "r²SCAN single point with band energies, 2 runs (12 atoms, 36 k-points): 12 s (bands at 41 k-points) and 19 s (bands at 90 k-points) on 16 vCPUs (Intel Xeon).", "r²SCAN single point with band energies, 2 runs (12 atoms, 36 k-points): 12 s (bands at 10 k-points) and 19 s (bands at 30 k-points) on 4 vCPUs (Intel Xeon).", "r²SCAN+SOC single point with band energies (12 atoms, 36 k-points, with a search for the band edges over many further k-points): 15 s on 16 vCPUs (Intel Xeon).", "Together these used 16 vCPU-minutes."]}}